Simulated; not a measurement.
{"formula": "RuSe2", "space_group": "Pa-3", "property": "point defect", "of": {"defect": "Ru vacancy"}, "method": {"name": "HSE06 supercell at one k-point, with the atoms held where r²SCAN left them after a search in PBEsol, and corrected for its size", "program": "VASP 6.6.1, with our DFT code for the band gap and the permittivities, and pydefect 0.10.1 for the correction"}, "notes": ["Each charge's spin was chosen at a k-point that splits degenerate levels, and in PBEsol unless another came close there, so a higher one may be the true one."], "caution": "Some of these results are doubtful; see the notes after them.", "structure": {"cell": {"a": 5.971}, "sites": [["Ru", "4a", 0, 0, 0], ["Se", "8c", 0.3803, 0.3803, 0.3803]], "relaxed_in": "r²SCAN", "starting_structure": "a measured one from the Crystallography Open Database"}, "values": {"host_band_gap_eV": 1.26, "stable_charges": [3, 2, 1, 0, -1, -2], "further_charges_may_be_stable": true, "transition_levels": [{"charges": "+3/+2", "above_valence_band_eV": 0.21, "below_conduction_band_eV": 1.05}, {"charges": "+2/+1", "above_valence_band_eV": 0.42, "below_conduction_band_eV": 0.84}, {"charges": "+1/0", "above_valence_band_eV": 0.66, "below_conduction_band_eV": 0.6}, {"charges": "0/-1", "above_valence_band_eV": 0.7, "below_conduction_band_eV": 0.56}, {"charges": "-1/-2", "above_valence_band_eV": 0.95, "below_conduction_band_eV": 0.31}]}, "ground_state": {"method": "r²SCAN", "program": "our DFT code", "energy_above_hull_meV_per_atom": 0, "magnetic_order": "none"}, "notes_on_the_results": {"notes": ["Charges from +4 to −2 were calculated, in a supercell of 48 atoms whose images lie 10.3 Å apart. There, at one mean-value k-point, away from Γ, VASP relaxed 23 defect structures with PBEsol, and then, with r²SCAN, the best at each charge that the defect held. A relaxation stops, often at its first step in the second functional, once it is predicted to gain under 4 meV more in the first or 8 meV in the second, and that gain is counted. One that runs out of steps may have up to 50 meV left. The size correction (after Kumagai and Oba) uses a static permittivity of 21.", "VASP then ran HSE06 on seven of the defect's structures and on the perfect cell, with the atoms held. Those are the states that were stable in r²SCAN or might become so, and the hybrid hasn't tested any other charge. The valence-band top is the perfect cell's highest level, moved by r²SCAN's step from its k-point to the true top, and the gap of 1.3 eV is HSE06's by our DFT code.", "As the Fermi level rises through the gap, the defect's charge goes from +3 to +2, then +1, then 0, then −1, then −2. (+3/+2) lies 0.21 eV above the valence-band top and 1.05 eV below the conduction-band bottom. (+2/+1) lies 0.42 eV above the valence-band top and 0.84 eV below the conduction-band bottom. (+1/0) lies 0.66 eV above the valence-band top and 0.60 eV below the conduction-band bottom. (0/−1) lies 0.70 eV above the valence-band top and 0.56 eV below the conduction-band bottom. (−1/−2) lies 0.95 eV above the valence-band top and 0.31 eV below the conduction-band bottom.", "Counting from the valence-band top, the study from r²SCAN's energies, in the same gap, has (+4/0) at 0.26 eV; (0/−1) at 0.99 eV; (−1/−2) at 1.19 eV. Not all of that study's levels are settled.", "At a charge of 0, its 6 nearest Se (at first 2.49 Å away) move about 0.05 Å outwards. At a charge of −1, with one unpaired electron, its 6 nearest Se (at first 2.49 Å away) move by under 0.05 Å on average. At a charge of +1, with three unpaired electrons, its 6 nearest Se (at first 2.49 Å away) move about 0.05 Å outwards. At a charge of −2, its 6 nearest Se (at first 2.49 Å away) move by under 0.05 Å on average. At a charge of +2, with two unpaired electrons and 74% of the atoms' spin on four Ru and two Se, its 6 nearest Se (at first 2.49 Å away) move about 0.1 Å outwards.", "This method has missed carriers that trap themselves on low-spin Co in its oxides, so it may miss one on Ru here, and a level near a band edge may in truth be deeper. That near the valence-band top, and at so high a charge, (+3/+2) may not lie in the gap at all, given the error of the correction for the cell's size.", "The study in r²SCAN has these doubts, which the hybrid hasn't tested. Two or more of the vacancy's holes can bond the anions around it in many ways, and the search began from few of those. In our tests on cations' vacancies a wider one lowered some states by over 1 eV, and changed the stable charges of 25 of 38, mostly by adding a positive one low in the gap. So at the charges that hold that many holes the energy may be too high, and a stable charge or a level may be missing or wrong.", "The charges +2 and 0 are stable by 0.10 eV at most, which is within this method's error, so they may not all be stable.", "The remaining notes are on the crystal's structure and ground state.", "At its size, the gap in r²SCAN is typically 20 to 40% too narrow, by our tests, and can be under half the real one."], "on_the_method": {"known_error": "This sort of defect wasn't checked systematically, but donors' levels deeper than 0.1 eV were 0.3 eV from measured ones on average, and anion vacancies' 0.5 eV."}}, "run_times": {"this_property": ["Our DFT code, r²SCAN single point (12 atoms, 54 k-points): 4 s on 4 vCPUs (AMD EPYC).", "Our DFT code, HSE06 single point (12 atoms, 5×5×5 k-mesh): 40 s on 16 vCPUs (Intel Xeon).", "Our DFT code, r²SCAN single point with band energies (12 atoms, 5×5×5 k-mesh, bands at 4 k-points): 4 s on 4 vCPUs (AMD EPYC).", "Our DFT code, r²SCAN DFPT Γ-point phonons, permittivity and Born charges with their ground state (12 atoms, 108 k-points, further k-points of its own for the field's response): 57 s on 16 vCPUs (AMD EPYC).", "pydefect, finite-size charge corrections, 31 runs: 1 to 3 s each on 4 vCPUs, summing to 46 s.", "Its runs, timed or not, include those on the perfect crystal, and the semilocal search for the defect's structures."]}}